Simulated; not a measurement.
{"formula": "KDyO2", "space_group": "R-3m", "property": "orbital make-up of the electronic states", "method": {"name": "r²SCAN, with Löwdin's projections of the states", "program": "our DFT code", "known_error": "In our tests on 61 crystals, our DFT code and VASP agreed within 0.05 eV on a centre and 1 point on a share nine times in ten, but another choice of orbitals often changes a share by 10 to 60% of itself, and typically moves a centre by 0.1 eV, or by 0.3 for an early metal's d and 0.7 for a metal's p."}, "notes": ["Our DFT code projects the states on free atoms' orbitals, made orthogonal by Löwdin's method, and our own script averages over energy, so counts and shares are approximate.", "A shell's centre is the mean energy of the middle 80% of its filled states, over all its element's atoms, and its marks are the means around their 10% and 90% points. Its count includes its share of the bonds, so a formally empty shell has one too.", "What a shell has below the lowest energy that is counted, as in the 2s bands of N, O and F, is left out, so its count can be short.", "Energies are from the valence-band top, and states are counted down to −12 eV, or −17 for K 3p. A shell may have gaps between its marks, so its centre is a mean and needn't be a level. Weight in a distant band can pull a mark far out, and the centre too.", "The shares of the highest filled and the lowest empty state are means over any states that are degenerate with them. Those within 0.3 eV can differ, since a flatter band nearby can outweigh that state.", "The rest of the states lies in shells that aren't named, such as most elements' outer s, or in no orbital, as between the atoms. Most metals' empty p shells aren't projected on, so their neighbours' counts and shares take in part of that weight.", "The d shell of Dy is wide enough to take in part of the neighbours' states, so its weight in the filled states can be too high.", "The remaining notes are on the crystal's structure and ground state.", "Dy is calculated as trivalent, with its 4f electrons held in the core, so their moment and levels are left out. Its PAW file is pslibrary's, regenerated with an added f projector that was set by agreement with VASP.", "The gap in r²SCAN is usually too narrow, but the 4f levels that are left out, above all Pr's and Tb's, can really lie inside a wide gap, and make the real one narrower still."], "values": {"filled_shells": {"K 3p": {"electrons_per_atom": 6.0, "centre_eV": -12.21, "lower_mark_eV": -12.6, "upper_mark_eV": -12.0}, "Dy 5d": {"electrons_per_atom": 1.3, "centre_eV": -1.63, "lower_mark_eV": -2.3, "upper_mark_eV": -0.8}, "O 2p": {"electrons_per_atom": 5.0, "centre_eV": -1.07, "lower_mark_eV": -2.1, "upper_mark_eV": -0.2}}, "shares_within_0.3_eV_of_the_valence_band_top_percent": {"O 2p": 95, "Dy 5d": 1, "the rest": 4}, "shares_within_0.3_eV_of_the_conduction_band_bottom_percent": {"Dy 5d": 62, "O 2p": 7, "the rest": 32}, "shares_of_the_highest_filled_state_percent": {"O 2p": 98, "the rest": 2}, "shares_of_the_lowest_empty_state_percent": {"Dy 5d": 62, "O 2p": 6, "the rest": 32}}, "structure": {"cell": {"a": 3.453, "c": 18.583}, "sites": [["K", "3a", 0, 0, 0], ["Dy", "3b", 0, 0, 0.5], ["O", "6c", 0, 0, 0.2287]], "relaxed_in": "r²SCAN", "starting_structure": "a calculated one from the Materials Project"}, "ground_state": {"method": "r²SCAN", "program": "our DFT code", "energy_above_hull_meV_per_atom": 0, "magnetic_order_without_4f_moments": "none"}, "notes_on_the_results": {"notes": ["The highest energy at which K 3p holds most of the states is −11.93 eV, and the next band begins 9.10 eV above that."]}, "run_times": {"this_property": ["Our DFT code, r²SCAN single point with density of states (4 atoms, 9×9×9 k-mesh, 19×19×19 k-mesh for the density of states): 23 s on 4 vCPUs (Intel Xeon)."]}}